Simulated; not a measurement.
{"formula": "Y2CuSn2", "space_group": "C2/m", "property": "magnetic moments under pressure", "method": {"name": "r²SCAN, from cells of slightly less and more volume with the shape and atoms relaxed, at 0 K", "program": "dft", "known_error": "In our tests of r²SCAN on three strongly magnetic metals, the net moment's fall with pressure was within 12% of the measured one in two of them, but three times too small in YFe₂, and in 29 crystals whose d ln m/d ln V was 1 or more, another meta-GGA found no magnetic order in half, and typically differed by a factor of two in the rest."}, "notes": ["The values leave out spin–orbit coupling.", "The remaining notes are on the crystal's structure and ground state.", "r²SCAN can give a metal moments that are too large, or that the real one lacks, and can choose the wrong order."], "structure": {"cell": {"a": 11.1, "b": 4.438, "c": 10.863, "beta": 117.16}, "sites": [["Y", "4i", 0.0038, 0, 0.3309], ["Y", "4i", 0.1841, 0, 0.1073], ["Cu", "4i", 0.2895, 0, 0.6579], ["Sn", "4i", 0.344, 0, 0.4329], ["Sn", "4i", 0.4716, 0, 0.1198]], "relaxed_in": "r²SCAN", "starting_structure": "a guess, made by putting other elements into a known structure and scaling its cell"}, "values": {"log_moment_slope_with_log_volume": -0.04, "hydrostatic_bulk_modulus_GPa": 76.9}, "ground_state": {"method": "r²SCAN", "program": "dft", "energy_above_hull_meV_per_atom": 58, "magnetic_order": "ferromagnetic", "kind_of_order_is_decided_in_this_method": false}, "notes_on_the_results": {"notes": ["With 2% less and more volume (steps of 0.02 in ln V), and the shape and atoms relaxed, in the same magnetic order, the pressure changes by +1.61 and −1.47 GPa, which is a bulk modulus of 76.9 GPa. Each 1% of volume changes a by 0.38%, b by 0.28% and c by 0.34%, and the angles too.", "The integral of the spin density's size, which is 0.12 μB per atom, changes by +0.02% when squeezed and by −0.13% when stretched, so d ln m/d ln V is −0.04. The net moment changes by +0.003 and −0.003 μB per formula unit."]}, "run_times": {"this_property": ["r²SCAN relaxation in a fixed cell, 7 runs (10 atoms, 450 k-points, spin-polarised): from 62 s (2 steps) to 3.0 min (4 steps) on 16 vCPUs (Intel Xeon), summing to 15 min."]}}